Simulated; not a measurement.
{"formula": "C12H18MoS6", "space_group": "P-1", "property": "effective masses", "method": {"name": "r²SCAN+rVV10 without spin–orbit coupling or phonons, as the bare bands' conductivity masses, averaged over each edge's carriers at 300 K", "program": "The DFT code and BoltzTraP2 26.3.1"}, "notes": ["A carrier's mass is the harmonic mean over directions.", "The distance to the next band is the least at one k-point, among the states within 0.1 eV of the edge.", "A density-of-states mass gives the effective density of states at 300 K, and can lie under the conductivity mass where a band isn't parabolic.", "Values are capped at 50 mₑ. A heavier mass is only rough, and the interpolation's noise can make it far too light.", "Coordinates of k are in the reciprocal axes of the conventional cell."], "caution": "Some of these results are doubtful; see the notes after them.", "values": {"electron_mass_mₑ": 5.2, "electron_masses_by_direction_mₑ": {"at 13° from [10−1]": 3.9, "at 21° from b": 4.5, "at 33° from [1−11]": 10}, "electron_density_of_states_mass_mₑ": 4.3, "effective_density_of_conduction_states_at_300_K_per_cm3": 2.2e+20, "conduction_bottom_at": "Γ", "distance_to_the_next_conduction_band_eV": 0.0, "hole_mass_mₑ": 18, "hole_masses_by_direction_mₑ": {"at 11° from [101]": 11, "at 28° from [10−1]": 15, "at 2° from the normal to the ac plane": "over 50"}, "hole_density_of_states_mass_mₑ": 11, "effective_density_of_valence_states_at_300_K_per_cm3": 8.8e+20, "valence_top_at": "zone-boundary point k = (0.5, 0, 0.5)", "distance_to_the_next_valence_band_eV": 0.0}, "structure": {"cell": {"a": 6.993, "b": 8.846, "c": 14.493, "alpha": 82.43, "beta": 83.09, "gamma": 71.64}, "sites": [["Mo", "2i", 0.2321, 0.0361, 0.2527], ["C", "2i", 0.0374, 0.7913, 0.5625], ["C", "2i", 0.124, 0.5331, 0.2472], ["C", "2i", 0.1565, 0.1944, 0.4557], ["C", "2i", 0.1427, 0.3233, 0.9533], ["C", "2i", 0.1974, 0.258, 0.5396], ["C", "2i", 0.2121, 0.6669, 0.2475], ["C", "2i", 0.2179, 0.714, 0.4994], ["C", "2i", 0.2181, 0.248, 0.046], ["C", "2i", 0.4091, 0.6394, 0.2667], ["C", "2i", 0.4277, 0.7476, 1.0086], ["C", "2i", 0.4171, 0.2155, 0.0637], ["C", "2i", 0.451, 0.5258, 0.7132], ["H", "2i", -0.022, 0.362, 0.9568], ["H", "2i", 0.0355, 0.4215, 0.7654], ["H", "2i", 0.1389, 0.4578, 0.3139], ["H", "2i", 0.0983, 0.3801, 0.5467], ["H", "2i", 0.1681, 0.1845, 0.6035], ["H", "2i", 0.1951, 0.4268, 0.9278], ["H", "2i", 0.2042, 0.4541, 0.1936], ["H", "2i", 0.1906, 0.7549, 0.4263], ["H", "2i", 0.2539, 0.5834, 0.5076], ["H", "2i", 0.1987, 0.2373, 0.901], ["H", "2i", 0.2861, 0.7651, 0.9783], ["H", "2i", 0.3081, 0.5236, 0.6917], ["H", "2i", 0.3498, 0.744, 0.5146], ["H", "2i", 0.354, 0.2568, 0.537], ["H", "2i", 0.3965, 0.8264, 0.0645], ["H", "2i", 0.4178, 0.593, 0.7745], ["H", "2i", 0.4807, 0.6247, 0.0417], ["H", "2i", 0.4814, 0.4046, 0.3417], ["S", "2i", 0.0476, 0.2034, 0.132], ["S", "2i", 0.0654, 0.8581, 0.2172], ["S", "2i", 0.0768, 0.8759, 0.6551], ["S", "2i", 0.3578, 0.0876, 0.387], ["S", "2i", 0.4925, 0.1341, 0.1723], ["S", "2i", 0.5047, 0.7963, 0.2616]], "relaxed_in": "r²SCAN+rVV10", "starting_structure": "a measured one from the Crystallography Open Database"}, "ground_state": {"method": "r²SCAN+rVV10", "program": "dft", "energy_above_hull_meV_per_atom": 113, "magnetic_order": "none"}, "notes_on_the_results": {"notes": ["Holes, whose edge lies at the zone-boundary point k = (0.5, 0, 0.5): 11.0 mₑ at 11° from [101], 14.9 at 28° from [10−1] and 78 at 2° from the normal to the ac plane, with a harmonic mean of 17.5. Their density-of-states mass, with all bands and valleys, is 10.7 mₑ. At the edge's own wavevector, the next band lies 0.05 eV lower. Among the states within 0.1 eV of the edge, that vertical distance falls to zero.", "HSE06 puts the valence top at Γ, so the holes' masses may differ from these.", "The remaining notes are on the crystal's structure and ground state.", "In our tests on crystals of molecules, so narrow a gap in r²SCAN+rVV10 was typically 25 to 40% narrower than HSE06's."], "on_the_method": {"known_error": "We have no test on crystals of molecules or on bands as narrow as its electrons' and holes', whose masses depend strongly on the functional, and whose real carriers often hop as small polarons."}}, "run_times": {"this_property": ["r²SCAN+rVV10 single point with band energies, 5 runs (74 atoms, 18 k-points): from 33 s (bands at 34 k-points) to 2.8 min (bands at 320 k-points) on 16 vCPUs (Intel Xeon), summing to 7.6 min.", "BoltzTraP2, band interpolation and Boltzmann transport (74 atoms, 8 bands, 278 irreducible k-points): 5 s on 4 vCPUs (AMD EPYC).", "Together these used 2.0 vCPU-hours."]}}